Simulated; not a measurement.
{"formula": "RbIn3S5", "space_group": "P2/m", "property": "band gap", "method": {"name": "HSE06, without phonons or spin–orbit coupling, but for the values that name the coupling", "program": "dft", "known_error": "In our tests on 150 semiconductors to which it gave 1 to 4 eV, HSE06 missed the measured gap by 0.3 eV on average, and was up to about 1 eV too narrow in ionic ones."}, "structure": {"cell": {"a": 12.337, "b": 3.786, "c": 15.347, "beta": 112.49}, "sites": [["Rb", "1a", 0, 0, 0], ["Rb", "2n", 0.3628, 0.5, 0.5733], ["In", "1f", 0, 0.5, 0.5], ["In", "2m", 0.0202, 0, 0.7145], ["In", "2m", 0.3821, 0, 0.0697], ["In", "2n", 0.2778, 0.5, 0.273], ["In", "2n", 0.3251, 0.5, 0.8337], ["S", "1e", 0.5, 0.5, 0], ["S", "2m", 0.1188, 0, 0.4578], ["S", "2m", 0.2289, 0, 0.897], ["S", "2m", 0.3767, 0, 0.3735], ["S", "2m", 0.434, 0, 0.7812], ["S", "2n", 0.0586, 0.5, 0.2107], ["S", "2n", 0.1439, 0.5, 0.6782], ["S", "2n", 0.2667, 0.5, 0.1069]], "relaxed_in": "r²SCAN+rVV10", "starting_structure": "a calculated one from the Materials Project"}, "values": {"band_gap_eV": 2.11, "gap_type": "direct", "valence_top_at": "Γ", "conduction_bottom_at": "Γ", "least_direct_gap_eV": 2.11, "band_gap_with_spin_orbit_eV": 2.11}, "ground_state": {"method": "r²SCAN+rVV10", "program": "dft", "energy_above_hull_meV_per_atom": 0, "band_gap_eV": 1.59, "magnetic_order": "none"}, "notes_on_the_results": {"notes": ["Spin–orbit coupling doesn't change the gap in r²SCAN on this structure, and so is taken not to change HSE06's."]}, "run_times": {"this_property": ["HSE06 single point with band energies (27 atoms, 18 k-points, bands at 6 k-points): 60 s on 32 vCPUs (AMD EPYC).", "r²SCAN single point (27 atoms, 18 k-points): 17 s on 4 vCPUs (AMD EPYC).", "r²SCAN single point (27 atoms, 60 k-points): 21 s on 16 vCPUs (AMD EPYC).", "r²SCAN single point with band energies, 3 runs (27 atoms, 18 k-points): from 11 s (bands at 10 k-points) to 25 s (bands at 56 k-points) on 16 vCPUs (AMD EPYC), summing to 53 s.", "r²SCAN+SOC single point with band energies (27 atoms, 18 k-points, with a search for the band edges over many further k-points): 30 s on 16 vCPUs (AMD EPYC).", "Together these used 61 vCPU-minutes.", "Of these, the runs added for a study of the band edges with spin–orbit coupling (methods run: r²SCAN, r²SCAN+SOC) used 29 vCPU-minutes.", "A calculation may also rest on runs that weren't added for it."]}}